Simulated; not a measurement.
{"title": "Further dissociation, on bare W(110): first ZnEt₂ dissociates at its bond to Et; and in this step the fragment gives Et to the face", "sort": "further dissociation", "process": "Steps of this sort occur in chemical vapour and atomic layer deposition. These molecules and this surface are one of many combinations that were calculated for comparison, and need not be a working process.", "equation": "ZnEt* → Zn* + Et*", "notation": "A star marks what is bound to the surface. Et is ethyl.", "surface": "bare W(110), carrying the product of ZnEt₂ → ZnEt* + Et*. Its Zn atom is bonded to three W of the face's own", "molecules": ["ZnEt₂, diethylzinc (DEZ)"], "series": [{"series": "on several surfaces: first ZnEt₂ dissociates at its bond to Et; and in this step the fragment gives Et to the face", "what_changes": "the surface", "here": "bare W(110)"}, {"series": "on bare W(110): ZnEt₂ loses one Et after another, the first as it arrives from the gas", "what_changes": "the number of ligands already lost", "here": 1}], "method": {"slab": "The slab was cut from the bulk crystal, with 4 atomic layers. The lowest 2 are held at the bulk's places. The cell has r²SCAN+rVV10's own lattice constants. For this record DFT relaxed all but the 32 held atoms of the slab's 79 (W₆₄ZnC₄H₁₀), in a periodic cell of 10.95 by 10.95 Å at 109° (1.13 nm²) that is 25 Å high.", "dft": "Plane-wave PAW DFT in our DFT code, with a cutoff of 510 eV (around which the plane waves fade out), a 3×3 mesh of k-points centred on Γ, Gaussian smearing of 0.2 eV and a dipole correction. Structures were converged on r²SCAN+rVV10's own forces, to 0.03 eV/Å unless a doubt says otherwise, by our optimiser, in which a learned potential only chooses the next point. Each energy is then a single point with a search for lower electronic states, magnetic ones included. The values in rev-vdW-DF2 and RPBE are such single points on r²SCAN+rVV10's structures, and not those methods' own minima or saddles. RPBE has no dispersion term, so can put a state that dispersion binds, as it does a large adsorbed molecule, far too high.", "search": "Paths were searched with the potential PET-MAD (PET-MAD-S 1.6, learned from r²SCAN without spin), with D3(BJ) added. From 3 choices of reacting atoms it relaxed 224 poses with the bonds half made, tried to climb from 35 of them to saddles, and drove the bonds from 20 other starts, and found 29 paths, repeats included. The choices were of these sorts: towards a W atom bonded to ten W and one Zn; towards a W atom bonded to ten W. A second learned potential made 146 further searches for saddles. 7 of the lowest paths were then tried in DFT. The record gives one that runs downhill from the gas if there is one, and otherwise the lowest, preferring those without side reactions. Each saddle has a negative curvature in DFT, and was followed down on both sides. A lower path, or another reaction altogether, may exist.", "zero_point_terms": "They are harmonic, from the vibrations of 11 atoms at and around the reacting bonds, with all the others held. Each is for r²SCAN+rVV10's own states, and needn't suit a method whose value is between others.", "warnings": "The optimiser's points go through the program's interface for dynamics, which can warn of a trajectory's energy whenever the search jumps to an unrelated structure. A real change of electronic state at a given structure shows against its single point, and is then listed as a doubt."}, "known_errors": ["This sort of step hasn't been checked against measurements. Where 17 of our saddles' energies from the gas were set against experiments, mostly for small molecules on silicon and metals, r²SCAN+rVV10 was off by 0.38 eV on average (70% of their mean size), and too low in 16. On the same structures the error was 0.30 eV (55%) in rev-vdW-DF2, 0.28 eV (51%) in RPBE.", "In 97 random steps of this kind, searched with one potential, a second search with twice the tries found a path more than 0.1 eV lower, or one with no barrier, in 16, where barriers averaged 0.9 eV. Three slower ones hadn't ended, and neither search can find a mechanism that wasn't among its routes.", "On our structures, mostly of non-metals, VASP's single points repeated 133 of r²SCAN+rVV10's barriers to 0.008 eV on average (1% of their mean size), and 159 reaction energies to 0.012 eV (1%). A finer k-mesh moved such values by under 0.01 eV on average (under 1%), and by 0.17 eV at most.", "Energies are electronic ones, extrapolated to no smearing, with no zero-point, thermal or entropy terms and no spin–orbit coupling. They hold for this slab and coverage, and the slab's size wasn't varied for this case."], "doubts": ["Some of these results are doubtful; see the notes after them."], "reacting_bonds": {"site_and_mechanism": "towards a W atom bonded to ten W and one Zn", "bonds_to_break": ["Zn65–C67"], "pairs_that_the_search_drew_together": ["C67–W57"]}, "outcome": "Two saddles were found on the path.", "values": [{"quantity": "barrier", "definition": "The energy of saddle 2 less that of the surface before the step. It's the path's largest rise from a minimum to a later saddle.", "eV": {"r²SCAN+rVV10": 0.28, "rev-vdW-DF2": 0.35, "RPBE": 0.73}, "agreement": "The slab's 2 methods with dispersion span 0.07 eV, or 25% of r²SCAN+rVV10's value.", "zero_point_term_to_add_eV": {"r²SCAN+rVV10": -0.04}}, {"quantity": "reverse barrier", "definition": "The energy of saddle 2 less that of the path's end. It's the largest such rise on the way back from the path's end.", "eV": {"r²SCAN+rVV10": 0.3, "rev-vdW-DF2": 0.38, "RPBE": 0.26}, "agreement": "The slab's 2 methods with dispersion span 0.08 eV, or 27% of r²SCAN+rVV10's value.", "zero_point_term_to_add_eV": {"r²SCAN+rVV10": -0.01}}, {"quantity": "reaction energy", "definition": "The energy of the path's end less that of the surface before the step. It's negative where the step releases energy. The product is the minimum in which this path ends, and may not be the lowest.", "eV": {"r²SCAN+rVV10": -0.01, "rev-vdW-DF2": -0.03, "RPBE": 0.47}, "agreement": "The slab's 2 methods with dispersion agree on the sign, and span 0.02 eV.", "zero_point_term_to_add_eV": {"r²SCAN+rVV10": -0.04}}, {"quantity": "reaction energy to the lowest product found", "definition": "The same equation's energy, to the lowest product of a separate search over sites and conformers, which a learned potential proposed and DFT relaxed. No path to that product was calculated. This case's series take this value. Its route or site, before it relaxed: towards a W atom bonded to ten W and one Zn. In it Zn65 is bonded to W60, W55, W56 and W59; C67 is bonded to H72, H71, C66, W57, W58 and W53.", "eV": {"r²SCAN+rVV10": -0.65, "rev-vdW-DF2": -0.55, "RPBE": 0.0}, "agreement": "The slab's 2 methods with dispersion agree on the sign, and span 0.10 eV, or 15% of r²SCAN+rVV10's value."}], "rate_constants": {"about": "log₁₀ of rates in s⁻¹ over one saddle at one site, by harmonic transition-state theory. Each takes its method's energies, and r²SCAN+rVV10's quantum vibrations of the atoms that the zero-point terms cover, with those under 50 cm⁻¹ raised to that. The spread is that of the methods with dispersion. It isn't the whole error, since tunnelling, other paths, anharmonic motion and the other atoms' entropy are left out. None is given where a barrier is too low for the theory, or from a molecule that the method binds by under 3kT. They haven't been checked against measurements, and aren't rates of growth or etching.", "tables": [{"of": "From the surface before the step over saddle 2.", "rates": [{"celsius": 100, "log10_per_second": {"r²SCAN+rVV10": 8.7, "rev-vdW-DF2": 7.8, "RPBE": 2.7}, "spread_in_decades": 0.9}, {"celsius": 200, "log10_per_second": {"r²SCAN+rVV10": 9.3, "rev-vdW-DF2": 8.7, "RPBE": 4.6}, "spread_in_decades": 0.6}, {"celsius": 300, "log10_per_second": {"r²SCAN+rVV10": 9.8, "rev-vdW-DF2": 9.2, "RPBE": 5.9}, "spread_in_decades": 0.6}, {"celsius": 400, "log10_per_second": {"r²SCAN+rVV10": 10.1, "rev-vdW-DF2": 9.6, "RPBE": 6.8}, "spread_in_decades": 0.5}]}, {"of": "Backwards from the path's end over saddle 2.", "rates": [{"celsius": 100, "log10_per_second": {"r²SCAN+rVV10": 8.5, "rev-vdW-DF2": 7.4, "RPBE": 9.0}, "spread_in_decades": 1.1}, {"celsius": 200, "log10_per_second": {"r²SCAN+rVV10": 9.3, "rev-vdW-DF2": 8.5, "RPBE": 9.7}, "spread_in_decades": 0.8}, {"celsius": 300, "log10_per_second": {"r²SCAN+rVV10": 9.9, "rev-vdW-DF2": 9.2, "RPBE": 10.2}, "spread_in_decades": 0.7}, {"celsius": 400, "log10_per_second": {"r²SCAN+rVV10": 10.3, "rev-vdW-DF2": 9.7, "RPBE": 10.6}, "spread_in_decades": 0.6}]}]}, "notes": ["The first search's path had its top at +0.28 eV from the surface before the step in r²SCAN+rVV10, and a saddle at which none of the step's bonds was clearly changing. So the search was repeated from another seed. That gave a path whose saddles and end reach +0.26 eV, and whose last energy, with any further reactions, is -0.11 eV. It was less sound or not clearly better, so this record gives the first. The first's last energy is -0.01 eV."], "states": {"about": "All of these are r²SCAN+rVV10's, unless a key names another method. An atom's number is its place in the cell, and a bonded neighbour is any atom within about 1.3 times the sum of the covalent radii, which at a saddle can be a mere contact. Energies count from the surface before the step, with any arriving gas far away. An imaginary wavenumber is from DFT's curvature along a direction that the optimiser's model gave, so its size is a lower limit. A d band's centre is taken from 10 eV below the Fermi level to 5 eV above. The dipole is the whole cell's, and is positive where its positive end is on top.", "in_order": [{"state": "the surface before the step", "is": "a minimum", "energy_eV": 0.0, "lengths_Å": {"Zn65–C67": 1.96, "C67–W57": 4.36}, "bonded_neighbours_Å": {"W57": "10 W at 2.68 to 3.19, Zn65 2.71", "Zn65": "C67 1.96, W56 2.71, W57 2.71, W60 2.80", "C67": "H72 1.09, H71 1.10, C66 1.53, Zn65 1.96"}, "bader_charges_e": {"W57": -0.06, "Zn65": 0.26, "C67": -0.29}, "work_function_eV": 4.38, "d_band_centres_from_the_fermi_level_eV": {"W57": -0.36, "Zn65": -6.8}, "dipole_e_Å": 0.44}, {"state": "the path's start", "is": "a minimum", "energy_eV": 0.0, "lengths_Å": {"Zn65–C67": 1.96, "C67–W57": 4.33}}, {"state": "saddle 1", "is": "a saddle", "energy_eV": 0.25, "lengths_Å": {"Zn65–C67": 2.03, "C67–W57": 2.85}, "imaginary_wavenumber_per_cm": 49, "bonded_neighbours_Å": {"W57": "Zn65 2.53, 10 W at 2.69 to 3.26", "Zn65": "C67 2.03, W57 2.53, W56 2.54, W60 2.96, W53 2.98", "C67": "H72 1.09, H71 1.10, C66 1.52, Zn65 2.03"}, "bader_charges_e": {"W57": 0.09, "Zn65": 0.11, "C67": -0.36}, "work_function_eV": 4.02, "dipole_e_Å": 0.67}, {"state": "intermediate 1", "is": "a minimum", "energy_eV": 0.21, "lengths_Å": {"Zn65–C67": 2.14, "C67–W57": 2.45}}, {"state": "saddle 2", "is": "a saddle", "energy_eV": 0.28, "lengths_Å": {"Zn65–C67": 2.2, "C67–W57": 2.41}, "imaginary_wavenumber_per_cm": 74, "bonded_neighbours_Å": {"W57": "C67 2.41, Zn65 2.56, 10 W at 2.68 to 3.28", "Zn65": "H71 1.93, C67 2.20, W56 2.50, W57 2.56, W60 2.93, W53 3.00", "C67": "H72 1.11, H71 1.13, C66 1.53, Zn65 2.20, W57 2.41"}, "bader_charges_e": {"W57": 0.22, "Zn65": 0.06, "C67": -0.38}, "work_function_eV": 3.96, "dipole_e_Å": 0.7, "other_bonds_since_the_reactants": "Zn65–H71 formed"}, {"state": "the path's end", "is": "a minimum", "energy_eV": -0.01, "lengths_Å": {"Zn65–C67": 3.03, "C67–W57": 2.41}, "bonded_neighbours_Å": {"W57": "C67 2.41, 10 W at 2.63 to 3.29, Zn65 2.65", "Zn65": "W56 2.55, W57 2.65, W53 2.72", "C67": "H71 1.10, H72 1.15, C66 1.53, W61 2.37, W57 2.41"}, "bader_charges_e": {"W57": 0.2, "Zn65": -0.08, "C67": -0.4}, "work_function_eV": 3.9, "dipole_e_Å": 0.74, "other_bonds_since_the_reactants": "W53–Zn65, W61–C67 and W61–H72 formed"}]}, "structures": {"about": "Positions in Å of the reacting groups and the atoms that hold them, with the vacuum along +z. The slab is periodic in its plane, so two bonded atoms may be printed a cell apart. The minima and saddles are r²SCAN+rVV10's.", "the path's start": "W53 6.41 5.17 12.64; W56 7.30 2.58 12.62; W57 9.13 5.19 12.65; W60 10.05 2.61 12.68; W61 11.82 5.19 12.63; Zn65 8.54 3.63 14.79; C66 7.16 5.29 16.72; C67 7.90 3.96 16.62; H71 7.26 3.12 16.90; H72 8.76 3.94 17.29", "saddle 1": "W53 6.39 5.15 12.65; W56 7.28 2.55 12.65; W57 9.16 5.22 12.69; W60 10.05 2.58 12.66; W61 11.84 5.21 12.60; Zn65 8.22 3.86 14.61; C66 8.34 6.60 15.97; C67 9.17 5.41 15.53; H71 9.39 4.74 16.38; H72 10.17 5.71 15.19", "saddle 2": "W53 6.42 5.16 12.67; W56 7.29 2.54 12.64; W57 9.16 5.24 12.73; W60 10.05 2.56 12.63; W61 11.83 5.20 12.63; Zn65 8.25 3.75 14.60; C66 9.44 6.56 15.79; C67 9.77 5.26 15.07; H71 9.58 4.44 15.82; H72 10.87 5.13 15.02", "the path's end": "W53 6.42 5.19 12.68; W56 7.30 2.54 12.61; W57 9.19 5.23 12.73; W60 10.04 2.56 12.64; W61 11.82 5.19 12.67; Zn65 7.86 3.98 14.64; C66 10.36 6.54 15.55; C67 10.59 5.30 14.69; H71 10.36 4.39 15.27; H72 11.73 5.19 14.67"}, "notes_on_the_results": {"doubts": ["At saddle 2 none of the step's own bonds is clearly forming or breaking: each is either well beyond a bond's length or little changed by the unstable mode, in which H71 moves most. So it's either a very loose saddle or that of another motion on the way, such as a group's turning. Values that rest on it are this path's, and a better path may lie lower."]}, "run_times": ["search for the lowest product with the learned potential PET-MAD and D3(BJ), 2 runs (79 atoms): 352 to 377 s each on 16 vCPUs (AMD EPYC).", "first guesses at the step's saddles with the learned potential PET-MAD and D3(BJ), 3 runs (79 atoms): 310 to 412 s each on 16 vCPUs (AMD EPYC).", "relaxations with a learned potential, and not DFT, 2 runs (79 atoms): 13 to 51 s each on one shared H100.", "checks of the proposed structures with the learned potential PET-MAD and D3(BJ), 4 runs (79 atoms): 17 to 130 s each on 8 vCPUs (AMD EPYC, Intel Xeon).", "r²SCAN+rVV10 relaxation in our DFT code, with the learned potential PET-MAD choosing the steps, 11 runs (64 to 79 atoms): 88 to 526 s each on 16 vCPUs (AMD EPYC, AMD EPYC 9755, Intel Xeon).", "r²SCAN+rVV10 single point in our DFT code, with a search for lower electronic states, 19 runs (64 to 79 atoms): 454 to 1,956 s each on 16 vCPUs (AMD EPYC, Intel Xeon, Intel Xeon 6975P-C).", "r²SCAN+rVV10 relaxation of a molecule in our DFT code, with the learned potential PET-MAD choosing the steps (15 atoms): 26 s on 8 vCPUs (AMD EPYC).", "r²SCAN+rVV10 single point of a molecule in our DFT code, with a search for lower electronic states (15 atoms): 30 s on 8 vCPUs (AMD EPYC).", "search for the step's paths with the learned potential PET-MAD and D3(BJ), 2 runs (79 atoms): 2,168 to 2,614 s each on 16 vCPUs (AMD EPYC).", "searches for saddles and their ends with a learned potential, and not DFT, 6 runs (79 atoms): 15 to 252 s each on one shared H100.", "turning groups about their bonds, with no energies, 2 runs: 2 to 3 s each on 4 vCPUs (Intel Xeon).", "r²SCAN+rVV10 search for saddles and their ends in our DFT code, with the learned potential PET-MAD choosing the steps, 2 runs (79 atoms): 8,532 to 8,853 s each on 16 vCPUs (Intel Xeon).", "rev-vdW-DF2 single point in our DFT code, with a search for lower electronic states, 2 runs (79 atoms): 529 to 535 s each on 16 vCPUs (AMD EPYC, Intel Xeon).", "RPBE single point in our DFT code, with a search for lower electronic states, 2 runs (79 atoms): 361 to 845 s each on 16 vCPUs (AMD EPYC, Intel Xeon).", "rev-vdW-DF2 single points on 3 structures in our DFT code, with a search for lower electronic states (79 atoms): 944 s on 16 vCPUs (AMD EPYC).", "RPBE single points on 3 structures in our DFT code, with a search for lower electronic states (79 atoms): 1,384 s on 16 vCPUs (Intel Xeon).", "r²SCAN+rVV10 force constants by finite differences in our DFT code, 6 runs (79 atoms): 2,071 to 4,234 s each on 16 vCPUs (AMD EPYC, Intel Xeon).", "rev-vdW-DF2 single points on 2 structures in our DFT code, with a search for lower electronic states (79 atoms): 1,222 s on 16 vCPUs (AMD EPYC).", "RPBE single points on 2 structures in our DFT code, with a search for lower electronic states (79 atoms): 2,030 s on 16 vCPUs (Intel Xeon)."]}